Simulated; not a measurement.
{"series": "Ions by the loss of F from fluoromethoxy radicals, in the gas", "what_changes": "the number of fluorines", "about": "These values are gathered from the members' own records, and the series may have further members that aren't given here. A pair of members is compared in the methods that have both. The methods disagree on it if two put it in opposite orders, each by more than any stated margin, and it's otherwise too close to tell if one is within that margin. Signs are counted likewise. A percentage is null where the mean size is within the margin. Agreement between methods doesn't show that they're right.", "quantities": [{"quantity": "the threshold at 0 K of dissociative attachment, with the electron on what is lost, in eV", "methods_and_checks": ["A threshold is the least energy that an electron has to bring for the parts at rest, with no barrier or resonance calculated, and a negative one means that the step gives out energy. Single points in PySCF, in a triple-zeta basis with diffuse functions (quadruple zeta for CCSD(T)), on ωB97X-D3(BJ) structures, with a shared spin–orbit shift and, unless the value is vertical, zero-point energy. A member may never have been made. Each ion has the lowest form that any start reached. Other isomers weren't searched for, and may lie lower. Thresholds of attachment aren't checked against measurements."], "members": [{"member": "e⁻ + CH2FO → HCHO + F⁻", "ωB97M-V": -1.43, "PBE0-D3(BJ)": -1.17, "r²SCAN-D4": -1.13, "B2GP-PLYP-D3(BJ)": -1.59, "CCSD(T)": -1.6}, {"member": "e⁻ + CHF2O → HCOF + F⁻", "ωB97M-V": -2.18, "PBE0-D3(BJ)": -1.97, "r²SCAN-D4": -1.97, "B2GP-PLYP-D3(BJ)": -2.35, "CCSD(T)": -2.31}, {"member": "e⁻ + CF3O → COF2 + F⁻", "ωB97M-V": -2.25, "PBE0-D3(BJ)": -2.09, "r²SCAN-D4": -2.06, "B2GP-PLYP-D3(BJ)": -2.41, "CCSD(T)": -2.34}], "agreement": {"margin": 0.05, "all methods": {"on_each_member's_sign": {"agree": 3, "disagree": 0}, "on_each_pair's_order": {"agree": 2, "disagree": 0, "too_close_to_tell": 1}}, "PBE0-D3(BJ) against ωB97M-V": {"on_each_member's_sign": {"agree": 3, "disagree": 0}, "on_each_pair's_order": {"agree": 3, "disagree": 0}, "mean_difference": 0.21, "mean_absolute_difference_as_percent_of_the_mean_size": 10.8, "mean_absolute_difference_in_changes_between_members_as_percent_of_their_mean_size": 12.2}, "r²SCAN-D4 against ωB97M-V": {"on_each_member's_sign": {"agree": 3, "disagree": 0}, "on_each_pair's_order": {"agree": 3, "disagree": 0}, "mean_difference": 0.233, "mean_absolute_difference_as_percent_of_the_mean_size": 11.9, "mean_absolute_difference_in_changes_between_members_as_percent_of_their_mean_size": 13.4}, "B2GP-PLYP-D3(BJ) against ωB97M-V": {"on_each_member's_sign": {"agree": 3, "disagree": 0}, "on_each_pair's_order": {"agree": 3, "disagree": 0}, "mean_difference": -0.163, "mean_absolute_difference_as_percent_of_the_mean_size": 8.4, "mean_absolute_difference_in_changes_between_members_as_percent_of_their_mean_size": 1.2}, "CCSD(T) against ωB97M-V": {"on_each_member's_sign": {"agree": 3, "disagree": 0}, "on_each_pair's_order": {"agree": 2, "disagree": 0, "too_close_to_tell": 1}, "mean_difference": -0.13, "mean_absolute_difference_as_percent_of_the_mean_size": 6.7, "mean_absolute_difference_in_changes_between_members_as_percent_of_their_mean_size": 9.8}}}, {"quantity": "the threshold at 0 K of dissociative ionisation, in eV", "methods_and_checks": ["A threshold is the least energy that an electron has to bring for the parts at rest, with no barrier or resonance calculated, and a negative one means that the step gives out energy. Single points in PySCF, in a triple-zeta basis with diffuse functions (quadruple zeta for CCSD(T)), on ωB97X-D3(BJ) structures, with a shared spin–orbit shift and, unless the value is vertical, zero-point energy. A member may never have been made. Each ion has the lowest form that any start reached. Other isomers weren't searched for, and may lie lower. The check that follows covers only the members that are marked as within it. On 16 measured thresholds of dissociative ionisation (of halomethanes, three hydrides and three carbonyls), ωB97M-V is off by a mean of 0.25 eV (2.1%), which passes the limit of 3% that was set beforehand, as do its trends."], "members": [{"member": "e⁻ + CH2FO → HCHO⁺ + F + 2 e⁻", "ωB97M-V": 12.65, "PBE0-D3(BJ)": 12.72, "r²SCAN-D4": 12.74, "B2GP-PLYP-D3(BJ)": 12.6, "CCSD(T)": 12.59}, {"member": "e⁻ + CHF2O → HCOF⁺ + F + 2 e⁻", "ωB97M-V": 13.35, "PBE0-D3(BJ)": 13.36, "r²SCAN-D4": 13.37, "B2GP-PLYP-D3(BJ)": 13.3, "CCSD(T)": 13.35}, {"member": "e⁻ + CF3O → COF2⁺ + F + 2 e⁻", "ωB97M-V": 13.9, "PBE0-D3(BJ)": 13.84, "r²SCAN-D4": 13.86, "B2GP-PLYP-D3(BJ)": 13.86, "CCSD(T)": 13.95}], "agreement": {"margin": 0.05, "all methods": {"on_each_member's_sign": {"agree": 3, "disagree": 0}, "on_each_pair's_order": {"agree": 3, "disagree": 0}}, "PBE0-D3(BJ) against ωB97M-V": {"on_each_member's_sign": {"agree": 3, "disagree": 0}, "on_each_pair's_order": {"agree": 3, "disagree": 0}, "mean_difference": 0.00667, "mean_absolute_difference_as_percent_of_the_mean_size": 0.4, "mean_absolute_difference_in_changes_between_members_as_percent_of_their_mean_size": 10.4}, "r²SCAN-D4 against ωB97M-V": {"on_each_member's_sign": {"agree": 3, "disagree": 0}, "on_each_pair's_order": {"agree": 3, "disagree": 0}, "mean_difference": 0.0233, "mean_absolute_difference_as_percent_of_the_mean_size": 0.4, "mean_absolute_difference_in_changes_between_members_as_percent_of_their_mean_size": 10.4}, "B2GP-PLYP-D3(BJ) against ωB97M-V": {"on_each_member's_sign": {"agree": 3, "disagree": 0}, "on_each_pair's_order": {"agree": 3, "disagree": 0}, "mean_difference": -0.0467, "mean_absolute_difference_as_percent_of_the_mean_size": 0.4, "mean_absolute_difference_in_changes_between_members_as_percent_of_their_mean_size": 0.8}, "CCSD(T) against ωB97M-V": {"on_each_member's_sign": {"agree": 3, "disagree": 0}, "on_each_pair's_order": {"agree": 3, "disagree": 0}, "mean_difference": -0.00333, "mean_absolute_difference_as_percent_of_the_mean_size": 0.3, "mean_absolute_difference_in_changes_between_members_as_percent_of_their_mean_size": 8.8}}}, {"quantity": "the threshold at 0 K of dissociative attachment, with the electron on what remains, in eV", "methods_and_checks": ["A threshold is the least energy that an electron has to bring for the parts at rest, with no barrier or resonance calculated, and a negative one means that the step gives out energy. Single points in PySCF, in a triple-zeta basis with diffuse functions (quadruple zeta for CCSD(T)), on ωB97X-D3(BJ) structures, with a shared spin–orbit shift and, unless the value is vertical, zero-point energy. A member may never have been made. Each ion has the lowest form that any start reached. Other isomers weren't searched for, and may lie lower. Thresholds of attachment aren't checked against measurements."], "members": [{"member": "e⁻ + CHF2O → HCOF⁻ + F", "ωB97M-V": 1.77, "PBE0-D3(BJ)": 1.77, "r²SCAN-D4": 1.74, "B2GP-PLYP-D3(BJ)": 1.62, "CCSD(T)": 1.71}, {"member": "e⁻ + CF3O → COF2⁻ + F", "ωB97M-V": 1.08, "PBE0-D3(BJ)": 1.05, "r²SCAN-D4": 1.03, "B2GP-PLYP-D3(BJ)": 0.9, "CCSD(T)": 1.02}], "agreement": {"margin": 0.05, "all methods": {"on_each_member's_sign": {"agree": 2, "disagree": 0}, "on_each_pair's_order": {"agree": 1, "disagree": 0}}, "PBE0-D3(BJ) against ωB97M-V": {"on_each_member's_sign": {"agree": 2, "disagree": 0}, "on_each_pair's_order": {"agree": 1, "disagree": 0}, "mean_difference": -0.015, "mean_absolute_difference_as_percent_of_the_mean_size": 1.1, "mean_absolute_difference_in_changes_between_members_as_percent_of_their_mean_size": 4.3}, "r²SCAN-D4 against ωB97M-V": {"on_each_member's_sign": {"agree": 2, "disagree": 0}, "on_each_pair's_order": {"agree": 1, "disagree": 0}, "mean_difference": -0.04, "mean_absolute_difference_as_percent_of_the_mean_size": 2.8, "mean_absolute_difference_in_changes_between_members_as_percent_of_their_mean_size": 2.9}, "B2GP-PLYP-D3(BJ) against ωB97M-V": {"on_each_member's_sign": {"agree": 2, "disagree": 0}, "on_each_pair's_order": {"agree": 1, "disagree": 0}, "mean_difference": -0.165, "mean_absolute_difference_as_percent_of_the_mean_size": 11.6, "mean_absolute_difference_in_changes_between_members_as_percent_of_their_mean_size": 4.3}, "CCSD(T) against ωB97M-V": {"on_each_member's_sign": {"agree": 2, "disagree": 0}, "on_each_pair's_order": {"agree": 1, "disagree": 0}, "mean_difference": -0.06, "mean_absolute_difference_as_percent_of_the_mean_size": 4.2, "mean_absolute_difference_in_changes_between_members_as_percent_of_their_mean_size": 0.0}}}]}